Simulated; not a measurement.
{"formula": "CoNi3Pd", "space_group": "P2_1/m", "property": "orbital make-up of the electronic states", "method": {"name": "r²SCAN, with Löwdin's projections of the states", "program": "our DFT code", "known_error": "In our tests on 61 crystals, our DFT code and VASP agreed within 0.05 eV on a centre and 1 point on a share nine times in ten, but another choice of orbitals often changes a share by 10 to 60% of itself, and typically moves a centre by 0.1 eV, or by 0.3 for an early metal's d and 0.7 for a metal's p."}, "notes": ["Our DFT code projects the states on free atoms' orbitals, made orthogonal by Löwdin's method, and our own script averages over energy, so counts and shares are approximate.", "A shell's centre is the mean energy of the middle 80% of its filled states, over all its element's atoms, and its marks are the means around their 10% and 90% points. Its count includes its share of the bonds, so a formally empty shell has one too.", "Energies are from the Fermi level, and states are counted down to −12 eV. A shell may have gaps between its marks, so its centre is a mean and needn't be a level. Weight in a distant band can pull a mark far out, and the centre too.", "Densities of states are of both spins, and are converged to about 5%, except beside narrow peaks and in dips. Those at the Fermi level are averaged over about 0.1 eV, so beside a steep edge they take in its tail.", "The rest of the states lies in shells that aren't named, such as most elements' outer s, or in no orbital, as between the atoms. Most metals' empty p shells aren't projected on, so their neighbours' counts and shares take in part of that weight.", "The remaining notes are on the crystal's structure and ground state.", "r²SCAN puts the magnetic metals Cr, Fe and Co too low in energy beside many of their compounds, so one that has been made can seem unstable, most of all where that element is among its competing phases.", "r²SCAN can give a metal moments that are too large, or that the real one lacks, and can choose the wrong order."], "values": {"filled_shells": {"Co 3d": {"electrons_per_atom": 7.7, "centre_eV": -3.02, "lower_mark_eV": -5.1, "upper_mark_eV": -0.9}, "Ni 3d": {"electrons_per_atom": 8.8, "centre_eV": -2.29, "lower_mark_eV": -4.3, "upper_mark_eV": -0.7}, "Pd 4d": {"electrons_per_atom": 9.3, "centre_eV": -3.41, "lower_mark_eV": -5.5, "upper_mark_eV": -1.1}}, "states_at_the_fermi_level_per_eV_per_atom": 1.19, "mean_states_per_eV_per_atom_in_ranges_from_the_fermi_level": {"−1.5 to 0 eV": 1.58, "−0.3 to 0 eV": 1.04, "0 to 0.3 eV": 1.24, "0 to 1.5 eV": 0.79}, "shares_at_the_fermi_level_percent": {"Ni 3d": 64, "Co 3d": 18, "Pd 4d": 10, "the rest": 8}, "states_at_the_fermi_level_per_eV_per_atom_of_its_element": {"Co 3d": 1.07, "Ni 3d": 1.27, "Pd 4d": 0.58}}, "structure": {"cell": {"a": 6.304, "b": 2.547, "c": 7.591, "beta": 107.86}, "sites": [["Co", "2e", 0.0942, 0.25, 0.1415], ["Ni", "2e", 0.4936, 0.25, 0.2506], ["Ni", "2e", 0.6857, 0.25, 0.0221], ["Ni", "2e", 0.6933, 0.25, 0.5724], ["Pd", "2e", 0.1283, 0.25, 0.6635]], "relaxed_in": "r²SCAN", "starting_structure": "a calculated one from the Alexandria database"}, "ground_state": {"method": "r²SCAN", "program": "our DFT code", "energy_above_hull_meV_per_atom": 88, "magnetic_order": "ferromagnetic"}, "notes_on_the_results": {"notes": ["Within 1.5 eV of the Fermi level the density of states, per eV and atom and averaged over about 0.1 eV, is highest (2.69) at −1.25 eV. Within 1.5 eV of the Fermi level it is lowest (0.29) at the upper end of that range."]}, "run_times": {"this_property": ["Our DFT code, r²SCAN single point with density of states (10 atoms, 420 k-points, 2,574-point k-mesh for the density of states, spin-polarised): 69 s on 16 vCPUs (AMD EPYC)."]}}